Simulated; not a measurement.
{"series": "Core levels of the products of the adsorption of SF4 on bare silicides and aluminides", "what_changes": "the compound", "about": "These values are gathered from the members' own records, and the series may have further members that aren't given here. A pair of members is compared in the methods that have both. The methods disagree on it if two put it in opposite orders, each by more than any stated margin, and it's otherwise too close to tell if one is within that margin. Signs are counted likewise. A percentage is null where the mean size is within the margin. Agreement between methods doesn't show that they're right.", "quantities": [{"quantity": "S 2p3/2 binding energy from the Fermi level, in eV", "methods_and_checks": ["Plane-wave PAW DFT in VASP 6.6.1, as the difference of total energies with and without a core hole, corrected on a surface for the hole's periodic images. Each functional takes the same structure, which r²SCAN+rVV10 in our DFT code relaxed, mostly from a learned potential's proposal. Each element's binding energies are tied to one measured line, so the functionals' agreement on their size shows little, and it's their changes between members that test them. The runs have a frozen core, and on our test molecules r²SCAN's 2p shifts of Al, Si, P and S were on average 6 to 7% larger than all-electron PySCF's, by up to 0.6 eV, and some metals' were off by as large a share or more. A small shift whose initial- and final-state parts nearly cancel can be off by a larger one. A member with unlike atoms of an element gives the sort that its note names. Unless the quantity names an element, that atom can be of another element from one member to the next, as the one that binds comes first. Outside metals each face has its own zero, its vacuum level, so a change of binding energy between faces includes that of their potentials, and spectra wouldn't show it as it stands. Members can differ in their site and coverage, and their own records have the known errors."], "members": [{"member": "bare C54-TiSi₂(001)", "note": "2p3/2 of S, bonded to 2 Si and Ti of the surface; its sort is unchecked against measurements", "r²SCAN": 162.14, "RPBE": 162.15, "PBEsol": 162.23}, {"member": "bare CoSi₂(111), ending in a Si–Co–Si trilayer", "note": "2p3/2 of S in FS, bonded to F, and to Si and Co of the surface; its sort is unchecked against measurements", "r²SCAN": 163.14, "RPBE": 163.12, "PBEsol": 163.17}, {"member": "bare NiSi(010), in the setting Pnma, whose b is the shortest axis", "note": "2p3/2 of S in F2S, bonded to 2 F, and to Ni of the surface; its sort is unchecked against measurements", "r²SCAN": 164.86, "RPBE": 164.77, "PBEsol": 164.82}, {"member": "bare NiAl(110)", "note": "2p3/2 of S, bonded to 2 Ni and 2 Al of the surface; its sort is unchecked against measurements", "r²SCAN": 161.35, "RPBE": 161.46, "PBEsol": 161.56}, {"member": "bare RuAl(110)", "note": "2p3/2 of S in FS, bonded to F, and to 2 Ru of the surface; its sort is unchecked against measurements", "r²SCAN": 163.0, "RPBE": 163.03, "PBEsol": 163.1}], "agreement": {"margin": 0.1, "all methods": {"on_each_member's_sign": {"agree": 5, "disagree": 0}, "on_each_pair's_order": {"agree": 9, "disagree": 0, "too_close_to_tell": 1}}, "RPBE against r²SCAN": {"on_each_member's_sign": {"agree": 5, "disagree": 0}, "on_each_pair's_order": {"agree": 9, "disagree": 0, "too_close_to_tell": 1}, "mean_difference": 0.008, "mean_absolute_difference_as_percent_of_the_mean_size": 0.0, "mean_absolute_difference_in_changes_between_members_as_percent_of_their_mean_size": 5.6}, "PBEsol against r²SCAN": {"on_each_member's_sign": {"agree": 5, "disagree": 0}, "on_each_pair's_order": {"agree": 9, "disagree": 0, "too_close_to_tell": 1}, "mean_difference": 0.078, "mean_absolute_difference_as_percent_of_the_mean_size": 0.1, "mean_absolute_difference_in_changes_between_members_as_percent_of_their_mean_size": 7.1}}}, {"quantity": "shift from free SF4's S bonded to 4 F, in eV", "methods_and_checks": ["Plane-wave PAW DFT in VASP 6.6.1, as the difference of total energies with and without a core hole, corrected on a surface for the hole's periodic images. Each functional takes the same structure, which r²SCAN+rVV10 in our DFT code relaxed, mostly from a learned potential's proposal. Each element's binding energies are tied to one measured line, so the functionals' agreement on their size shows little, and it's their changes between members that test them. The runs have a frozen core, and on our test molecules r²SCAN's 2p shifts of Al, Si, P and S were on average 6 to 7% larger than all-electron PySCF's, by up to 0.6 eV, and some metals' were off by as large a share or more. A small shift whose initial- and final-state parts nearly cancel can be off by a larger one. A member with unlike atoms of an element gives the sort that its note names. Unless the quantity names an element, that atom can be of another element from one member to the next, as the one that binds comes first. Outside metals each face has its own zero, its vacuum level, so a change of binding energy between faces includes that of their potentials, and spectra wouldn't show it as it stands. Members can differ in their site and coverage, and their own records have the known errors."], "members": [{"member": "bare C54-TiSi₂(001)", "note": "2p3/2 of S, bonded to 2 Si and Ti of the surface; counted from free SF4's S bonded to 4 F; its sort is unchecked against measurements", "r²SCAN": -11.5, "RPBE": -11.19, "PBEsol": -10.98}, {"member": "bare CoSi₂(111), ending in a Si–Co–Si trilayer", "note": "2p3/2 of S in FS, bonded to F, and to Si and Co of the surface; counted from free SF4's S bonded to 4 F; its sort is unchecked against measurements", "r²SCAN": -8.97, "RPBE": -8.82, "PBEsol": -8.68}, {"member": "bare NiSi(010), in the setting Pnma, whose b is the shortest axis", "note": "2p3/2 of S in F2S, bonded to 2 F, and to Ni of the surface; counted from free SF4's S bonded to 4 F; its sort is unchecked against measurements", "r²SCAN": -7.82, "RPBE": -7.69, "PBEsol": -7.5}, {"member": "bare NiAl(110)", "note": "2p3/2 of S, bonded to 2 Ni and 2 Al of the surface; counted from free SF4's S bonded to 4 F; its sort is unchecked against measurements", "r²SCAN": -11.22, "RPBE": -10.92, "PBEsol": -10.68}, {"member": "bare RuAl(110)", "note": "2p3/2 of S in FS, bonded to F, and to 2 Ru of the surface; counted from free SF4's S bonded to 4 F; its sort is unchecked against measurements", "r²SCAN": -9.66, "RPBE": -9.39, "PBEsol": -9.15}], "agreement": {"margin": 0.1, "all methods": {"on_each_member's_sign": {"agree": 5, "disagree": 0}, "on_each_pair's_order": {"agree": 10, "disagree": 0}}, "RPBE against r²SCAN": {"on_each_member's_sign": {"agree": 5, "disagree": 0}, "on_each_pair's_order": {"agree": 10, "disagree": 0}, "mean_difference": 0.232, "mean_absolute_difference_as_percent_of_the_mean_size": 2.4, "mean_absolute_difference_in_changes_between_members_as_percent_of_their_mean_size": 5.3}, "PBEsol against r²SCAN": {"on_each_member's_sign": {"agree": 5, "disagree": 0}, "on_each_pair's_order": {"agree": 10, "disagree": 0}, "mean_difference": 0.436, "mean_absolute_difference_as_percent_of_the_mean_size": 4.4, "mean_absolute_difference_in_changes_between_members_as_percent_of_their_mean_size": 7.3}}}, {"quantity": "F 1s binding energy from the Fermi level, in eV", "methods_and_checks": ["Plane-wave PAW DFT in VASP 6.6.1, as the difference of total energies with and without a core hole, corrected on a surface for the hole's periodic images. Each functional takes the same structure, which r²SCAN+rVV10 in our DFT code relaxed, mostly from a learned potential's proposal. Each element's binding energies are tied to one measured line, so the functionals' agreement on their size shows little, and it's their changes between members that test them. The runs have a frozen core, and on our test molecules r²SCAN's 2p shifts of Al, Si, P and S were on average 6 to 7% larger than all-electron PySCF's, by up to 0.6 eV, and some metals' were off by as large a share or more. A small shift whose initial- and final-state parts nearly cancel can be off by a larger one. A member with unlike atoms of an element gives the sort that its note names. Unless the quantity names an element, that atom can be of another element from one member to the next, as the one that binds comes first. Outside metals each face has its own zero, its vacuum level, so a change of binding energy between faces includes that of their potentials, and spectra wouldn't show it as it stands. Members can differ in their site and coverage, and their own records have the known errors."], "members": [{"member": "bare C54-TiSi₂(001)", "note": "1s of F, bonded to Si and Ti of the surface; its sort is unchecked against measurements", "r²SCAN": 685.16, "RPBE": 685.06, "PBEsol": 685.17}, {"member": "bare CoSi₂(111), ending in a Si–Co–Si trilayer", "note": "1s of F, bonded to Si of the surface; its sort is unchecked against measurements", "r²SCAN": 684.81, "RPBE": 684.81, "PBEsol": 684.86}, {"member": "bare NiSi(010), in the setting Pnma, whose b is the shortest axis", "note": "1s of F, bonded to Si of the surface; its sort is unchecked against measurements", "r²SCAN": 685.0, "RPBE": 684.95, "PBEsol": 685.02}, {"member": "bare NiAl(110)", "note": "1s of F, bonded to Al and Ni of the surface; its sort is unchecked against measurements", "r²SCAN": 684.17, "RPBE": 684.13, "PBEsol": 684.23}, {"member": "bare RuAl(110)", "note": "1s of F, bonded to Al and 2 Ru of the surface; its sort is unchecked against measurements", "r²SCAN": 684.22, "RPBE": 684.17, "PBEsol": 684.31}], "agreement": {"margin": 0.1, "all methods": {"on_each_member's_sign": {"agree": 5, "disagree": 0}, "on_each_pair's_order": {"agree": 9, "disagree": 0, "too_close_to_tell": 1}}, "RPBE against r²SCAN": {"on_each_member's_sign": {"agree": 5, "disagree": 0}, "on_each_pair's_order": {"agree": 9, "disagree": 0, "too_close_to_tell": 1}, "mean_difference": -0.048, "mean_absolute_difference_as_percent_of_the_mean_size": 0.0, "mean_absolute_difference_in_changes_between_members_as_percent_of_their_mean_size": 7.6}, "PBEsol against r²SCAN": {"on_each_member's_sign": {"agree": 5, "disagree": 0}, "on_each_pair's_order": {"agree": 9, "disagree": 0, "too_close_to_tell": 1}, "mean_difference": 0.046, "mean_absolute_difference_as_percent_of_the_mean_size": 0.0, "mean_absolute_difference_in_changes_between_members_as_percent_of_their_mean_size": 7.2}}}, {"quantity": "shift from free SF4's F bonded to S, in eV", "methods_and_checks": ["Plane-wave PAW DFT in VASP 6.6.1, as the difference of total energies with and without a core hole, corrected on a surface for the hole's periodic images. Each functional takes the same structure, which r²SCAN+rVV10 in our DFT code relaxed, mostly from a learned potential's proposal. Each element's binding energies are tied to one measured line, so the functionals' agreement on their size shows little, and it's their changes between members that test them. The runs have a frozen core, and on our test molecules r²SCAN's 2p shifts of Al, Si, P and S were on average 6 to 7% larger than all-electron PySCF's, by up to 0.6 eV, and some metals' were off by as large a share or more. A small shift whose initial- and final-state parts nearly cancel can be off by a larger one. A member with unlike atoms of an element gives the sort that its note names. Unless the quantity names an element, that atom can be of another element from one member to the next, as the one that binds comes first. Outside metals each face has its own zero, its vacuum level, so a change of binding energy between faces includes that of their potentials, and spectra wouldn't show it as it stands. Members can differ in their site and coverage, and their own records have the known errors."], "members": [{"member": "bare C54-TiSi₂(001)", "note": "1s of F, bonded to Si and Ti of the surface; counted from free SF4's F bonded to S (the mean of 4 such atoms, at 693.94 eV in r²SCAN, which lie from 692.80 to 695.08); its sort is unchecked against measurements", "r²SCAN": -5.02, "RPBE": -4.99, "PBEsol": -4.87}, {"member": "bare CoSi₂(111), ending in a Si–Co–Si trilayer", "note": "1s of F, bonded to Si of the surface; counted from free SF4's F bonded to S (the mean of 4 such atoms, at 693.94 eV in r²SCAN, which lie from 692.80 to 695.08); its sort is unchecked against measurements", "r²SCAN": -3.84, "RPBE": -3.84, "PBEsol": -3.82}, {"member": "bare NiSi(010), in the setting Pnma, whose b is the shortest axis", "note": "1s of F, bonded to Si of the surface; counted from free SF4's F bonded to S (the mean of 4 such atoms, at 693.94 eV in r²SCAN, which lie from 692.80 to 695.08); its sort is unchecked against measurements", "r²SCAN": -4.22, "RPBE": -4.22, "PBEsol": -4.14}, {"member": "bare NiAl(110)", "note": "1s of F, bonded to Al and Ni of the surface; counted from free SF4's F bonded to S (the mean of 4 such atoms, at 693.94 eV in r²SCAN, which lie from 692.80 to 695.08); its sort is unchecked against measurements", "r²SCAN": -4.94, "RPBE": -4.96, "PBEsol": -4.84}, {"member": "bare RuAl(110)", "note": "1s of F, bonded to Al and 2 Ru of the surface; counted from free SF4's F bonded to S (the mean of 4 such atoms, at 693.94 eV in r²SCAN, which lie from 692.80 to 695.08); its sort is unchecked against measurements", "r²SCAN": -4.97, "RPBE": -4.95, "PBEsol": -4.78}], "agreement": {"margin": 0.1, "all methods": {"on_each_member's_sign": {"agree": 5, "disagree": 0}, "on_each_pair's_order": {"agree": 7, "disagree": 0, "too_close_to_tell": 3}}, "RPBE against r²SCAN": {"on_each_member's_sign": {"agree": 5, "disagree": 0}, "on_each_pair's_order": {"agree": 7, "disagree": 0, "too_close_to_tell": 3}, "mean_difference": 0.006, "mean_absolute_difference_as_percent_of_the_mean_size": 0.3, "mean_absolute_difference_in_changes_between_members_as_percent_of_their_mean_size": 3.9}, "PBEsol against r²SCAN": {"on_each_member's_sign": {"agree": 5, "disagree": 0}, "on_each_pair's_order": {"agree": 7, "disagree": 0, "too_close_to_tell": 3}, "mean_difference": 0.108, "mean_absolute_difference_as_percent_of_the_mean_size": 2.3, "mean_absolute_difference_in_changes_between_members_as_percent_of_their_mean_size": 13.2}}}, {"quantity": "shift from the substrate's own line, of a surface atom that the species has changed, in eV", "methods_and_checks": ["Plane-wave PAW DFT in VASP 6.6.1, as the difference of total energies with and without a core hole, corrected on a surface for the hole's periodic images. Each functional takes the same structure, which r²SCAN+rVV10 in our DFT code relaxed, mostly from a learned potential's proposal. Each element's binding energies are tied to one measured line, so the functionals' agreement on their size shows little, and it's their changes between members that test them. The runs have a frozen core, and on our test molecules r²SCAN's 2p shifts of Al, Si, P and S were on average 6 to 7% larger than all-electron PySCF's, by up to 0.6 eV, and some metals' were off by as large a share or more. A small shift whose initial- and final-state parts nearly cancel can be off by a larger one. A member with unlike atoms of an element gives the sort that its note names. Unless the quantity names an element, that atom can be of another element from one member to the next, as the one that binds comes first. Outside metals each face has its own zero, its vacuum level, so a change of binding energy between faces includes that of their potentials, and spectra wouldn't show it as it stands. Members can differ in their site and coverage, and their own records have the known errors."], "members": [{"member": "bare C54-TiSi₂(001)", "note": "2p3/2 of surface Ti bonded to 8 Si, and to F of the species; its sort is unchecked against measurements", "r²SCAN": 1.13, "RPBE": 1.06, "PBEsol": 1.06}, {"member": "bare CoSi₂(111), ending in a Si–Co–Si trilayer", "note": "2p3/2 of surface Co bonded to 7 Si, and to S of the species; its sort is unchecked against measurements", "r²SCAN": 0.15, "RPBE": 0.12, "PBEsol": 0.13}, {"member": "bare NiSi(010), in the setting Pnma, whose b is the shortest axis", "note": "2p3/2 of surface Ni bonded to 4 Si, and to S of the species; its sort is unchecked against measurements", "r²SCAN": -0.19, "RPBE": -0.19, "PBEsol": -0.19}, {"member": "bare NiAl(110)", "note": "2p3/2 of surface Al bonded to 6 Ni and Al, and to 2 F of the species; its sort is unchecked against measurements", "r²SCAN": 0.96, "RPBE": 0.93, "PBEsol": 0.89}, {"member": "bare RuAl(110)", "note": "3d5/2 of surface Ru bonded to 6 Al and 4 Ru, and to S of the species; its sort is unchecked against measurements", "r²SCAN": 0.42, "RPBE": 0.38, "PBEsol": 0.39}], "agreement": {"margin": 0.1, "all methods": {"on_each_member's_sign": {"agree": 5, "disagree": 0}, "on_each_pair's_order": {"agree": 10, "disagree": 0}}, "RPBE against r²SCAN": {"on_each_member's_sign": {"agree": 5, "disagree": 0}, "on_each_pair's_order": {"agree": 10, "disagree": 0}, "mean_difference": -0.034, "mean_absolute_difference_as_percent_of_the_mean_size": 6.0, "mean_absolute_difference_in_changes_between_members_as_percent_of_their_mean_size": 4.3}, "PBEsol against r²SCAN": {"on_each_member's_sign": {"agree": 5, "disagree": 0}, "on_each_pair's_order": {"agree": 10, "disagree": 0}, "mean_difference": -0.038, "mean_absolute_difference_as_percent_of_the_mean_size": 6.7, "mean_absolute_difference_in_changes_between_members_as_percent_of_their_mean_size": 5.5}}}]}